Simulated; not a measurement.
{"formula": "Ba2Sb2Te", "space_group": "I4/mmm", "property": "plasma frequency and Fermi velocity", "method": {"name": "r²SCAN+rVV10", "program": "The DFT code and BoltzTraP2 26.3.1", "known_error": "In our tests on 28 metals, its plasma frequencies missed the measured ones by 13% in the median and were mostly too high, most of all in the magnets Fe and FeSn, at 1.7 and 2.6 times the measured."}, "caution": "Some of these results are doubtful; see the notes after them.", "structure": {"cell": {"a": 4.397, "c": 18.845}, "sites": [["Ba", "4e", 0, 0, 0.3986], ["Sb", "4d", 0, 0.5, 0.25], ["Te", "2a", 0, 0, 0]], "relaxed_in": "r²SCAN+rVV10", "starting_structure": "a calculated one from the Alexandria database"}, "values": {"plasma_frequency_eV": null, "rms_fermi_velocity_1e5_m_per_s": null, "resistivity_times_mean_free_path_1e-16_ohm_m2": null}, "ground_state": {"method": "r²SCAN+rVV10", "program": "dft", "energy_above_hull_meV_per_atom": 64, "magnetic_order": "none"}, "notes_on_the_results": {"notes": ["The sums over the Fermi surface are at 300 K, without spin–orbit coupling. The plasma frequency is Drude's, unscreened. All electrons are taken to have one mean free path λ, which isn't calculated. Correlations that make electrons heavier are left out. The figures below failed a check, so they are only a guide, and aren't given as values.", "The plasma frequency is 5.38 eV in the ab plane and 0.39 along c, with a root mean square of 4.40. The root-mean-square velocity is 11.8 × 10⁵ m/s. On their own k-mesh, these sums have 0.19 states per eV and atom at the Fermi level.", "The resistivity times λ is 24.4 × 10⁻¹⁶ Ω m² in the ab plane and 820 along c, with a harmonic mean of 36.1.", "These figures aren't settled: between the two densest k-meshes that were used, the lowest, the middle and the highest plasma frequency differ by 0.05, 0.43 and 0.43 eV, and their root mean square by 8%.", "These figures fail our check of the slopes at some points, where the interpolated ones are about 11% too shallow."]}, "run_times": {"this_property": ["r²SCAN+rVV10 single point with band energies, 2 runs (5 atoms, 147 k-points): 12 s (bands at 60 k-points) and 12 s (bands at 108 k-points) on 4 vCPUs (AMD EPYC).", "r²SCAN+rVV10 single point with band energies, 16 runs (5 atoms, 147 k-points): from 6 s (bands at 320 k-points) to 33 s (bands at 2,970 k-points) on 16 vCPUs, summing to 4.8 min.", "BoltzTraP2, band interpolation and Boltzmann transport, 5 runs (5 atoms, 4 bands): from 6 s (60 irreducible k-points) to 42 s (1,826 irreducible k-points) on 4 vCPUs (AMD EPYC), summing to 78 s.", "BoltzTraP2, band interpolation and Boltzmann transport, 2 runs (5 atoms, 4 bands): 1.7 min (5,061 irreducible k-points) and 18 min (14,850 irreducible k-points) on 32 vCPUs (Intel Xeon).", "Together these used 12 vCPU-hours."]}}